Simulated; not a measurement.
{"material": "amorphous Hf₀.₈Ge₀.₂O₂ on Si₃Ge", "family": "amorphous insulators on silicon, germanium and other cubic channels", "design": {"channel": "Si3Ge", "host": "Hf", "guest": "Ge", "share": 0.2, "nitrogen": 0}, "what": "one periodic stack of amorphous Hf₀.₈Ge₀.₂O₂ and Si₃Ge(001), with two interfaces", "formula": "Hf32Ge32O96Si64", "method": "A stack is periodic, with two abrupt interfaces on Si₃Ge(001), and has no native oxide, interlayer, hydrogen or fixed charge. The insulator has just enough extra anions to take the electrons of the faces' cut bonds. The channel is an unstrained, ordered cell of eight atoms, and not a random alloy. The insulator was melted and quenched between the faces by the learned potential PET-MAD, with every mass set to 25 u, under restraints that keep the channel whole, its back bonds free of anions, the anions apart and the film unpolarised. Then r²SCAN relaxed it for up to about eight steps at one k-point, with the channel's inner planes held, and lined up the two sides by the potentials at their atoms. The insulator's edges are medians over 6 cells of the glass alone, which PET-MAD quenched and r²SCAN relaxed. They are from PBE0 with 1/ε∞ of exact exchange, in one snapshot of PET-MAD's zero-point and 300 K vibrations. The channel's edges are HSE06's at r²SCAN's lattice, with the valence edge raised as spin–orbit coupling raises r²SCAN's. The code is our DFT code, but for the channel's lattice and spin–orbit shift and the glass's ε∞, which are VASP's.", "check_against_measurements": {"summary": "This method failed its check, against internal photoemission from one group on 12 channels and photoemission from seven groups on silicon. Between channels, a change in the insulator's conduction edge over the channel's valence edge was 0.68 eV off (root mean square), where 0.5 was allowed and predicting no change gives 0.70. A change of insulator was 0.69 eV off for electrons, against 0.64, and 0.87 for holes, against 0.92. Without silica, both were about twice as far off as predicting no change. Against internal photoemission, the conduction edges of insulators other than silica lay 0.5 eV too low on silicon, on average, and 0.5 eV too high on germanium. Barriers for holes were 0.7 eV too high on average, and Al₂O₃'s and HfO₂'s on silicon 0.9 to 2.3 eV too high. Nine of the alloy channels weren't compared, SiGe among them. The channel's gap, which the barrier for electrons subtracts, is unchecked, as are the density, the permittivity and the bonds.", "properties": {}}, "caveats": ["The potential feels no long-range field, and it sets where the ions near the interface end up, and so the interface's dipole. Melting eight pairs again in r²SCAN moved their mean barriers by up to 0.7 eV, and the standard errors leave that out.", "A stack has a gap if r²SCAN gives it over 0.3 eV at its one k-point. The others are averaged in, and the mean is unsound if they are the majority.", "By our own rule, a cell is partly crystallised if its cations' strongest Bragg peak is over half a perfect crystal's. Glassy ones have 0.15 to 0.4 of it, and some lie between.", "The hybrid's gaps of these glasses can miss those of real films by about 2 eV either way. Silica's is 9.9 eV against a measured 8.9 (Afanas'ev and Stesmans, 2000)."], "against_photoemission": "This very pair wasn't compared. In the check's HfO₂ on Si, the insulator's conduction edge over the channel's valence edge is 0.65 eV below the median of 3 series of measurements (whose values span 0.1 eV), and the barrier for holes is 1.12 eV above the median of 6 series of measurements (whose values span 0.6 eV). In the check's Hf₀.₉Si₀.₁O₂ on Si, the insulator's conduction edge over the channel's valence edge is 0.25 eV below one group's measured value, and the barrier for holes is 0.63 eV above one group's measured value. This design may miss by another amount.", "this_stack": {"electron_barrier_ev": 1.437, "hole_barrier_ev": 3.717, "r2scan_gap_at_one_k_point_ev": 0.962}, "mean_of_all_stacks": {"electron_barrier_ev": 1.816, "hole_barrier_ev": 3.338, "percent_with_a_gap": 50.0}, "partly_crystallised": false, "strongest_bragg_peak_of_the_cations": 0.312, "mean_atom_of_the_channel_faces": {"bonds_to_insulator_anions": 2.188, "bonds_to_insulator_cations": 0.0, "bonds_along_the_face": 0.0, "share_with_under_four_bonds": 0.0}, "largest_force_left_ev_angstrom": 0.374, "quench_ps": 13.8, "structure_from_learned_potential": {"lattice_angstrom": [[10.99, 0.0, 0.0], [0.0, 10.99, 0.0], [0.0, 0.0, 31.088]], "sites_fractional": [["Si", 0.9723, 0.9515, 0.4468], ["Si", 0.2766, 0.2695, 0.4458], ["Si", 0.998, 0.4825, 0.4631], ["Si", 0.2679, 0.774, 0.4433], ["Si", 0.4787, 0.9716, 0.4406], ["Si", 0.7801, 0.2843, 0.4495], ["Si", 0.4698, 0.493, 0.4466], ["Si", 0.776, 0.7376, 0.4351], ["Ge", 0.1187, 0.3731, 0.4026], ["Si", 0.3795, 0.126, 0.3995], ["Ge", 0.1229, 0.873, 0.3979], ["Si", 0.3715, 0.6297, 0.3991], ["Ge", 0.6276, 0.3829, 0.4044], ["Si", 0.8797, 0.1256, 0.4067], ["Ge", 0.6229, 0.8585, 0.3989], ["Si", 0.8985, 0.61, 0.3947], ["Si", 0.9985, 0.2449, 0.3565], ["Ge", 0.2503, 0.0049, 0.3542], ["Si", 0.0027, 0.7482, 0.352], ["Ge", 0.2459, 0.4991, 0.3553], ["Si", 0.505, 0.2529, 0.3561], ["Ge", 0.75, 0.0016, 0.3574], ["Si", 0.4964, 0.745, 0.3529], ["Ge", 0.7521, 0.5005, 0.3542], ["Si", 0.1236, 0.1264, 0.3093], ["Si", 0.3764, 0.3736, 0.3093], ["Si", 0.1236, 0.6264, 0.3093], ["Si", 0.3764, 0.8736, 0.3093], ["Si", 0.6236, 0.1264, 0.3093], ["Si", 0.8764, 0.3736, 0.3093], ["Si", 0.6236, 0.6264, 0.3093], ["Si", 0.8764, 0.8736, 0.3093], ["Si", 0.9986, 0.0014, 0.2661], ["Si", 0.2514, 0.2486, 0.2661], ["Si", 0.9986, 0.5014, 0.2661], ["Si", 0.2514, 0.7486, 0.2661], ["Si", 0.4986, 0.0014, 0.2661], ["Si", 0.7514, 0.2486, 0.2661], ["Si", 0.4986, 0.5014, 0.2661], ["Si", 0.7514, 0.7486, 0.2661], ["Ge", 0.1236, 0.3736, 0.2219], ["Si", 0.3764, 0.1264, 0.2219], ["Ge", 0.1236, 0.8736, 0.2219], ["Si", 0.3764, 0.6264, 0.2219], ["Ge", 0.6236, 0.3736, 0.2219], ["Si", 0.8764, 0.1264, 0.2219], ["Ge", 0.6236, 0.8736, 0.2219], ["Si", 0.8764, 0.6264, 0.2219], ["Si", 0.9986, 0.2486, 0.1768], ["Ge", 0.2514, 0.0014, 0.1768], ["Si", 0.9986, 0.7486, 0.1768], ["Ge", 0.2514, 0.5014, 0.1768], ["Si", 0.4986, 0.2486, 0.1768], ["Ge", 0.7514, 0.0014, 0.1768], ["Si", 0.4986, 0.7486, 0.1768], ["Ge", 0.7514, 0.5014, 0.1768], ["Si", 0.1236, 0.1264, 0.1326], ["Si", 0.3764, 0.3736, 0.1326], ["Si", 0.1236, 0.6264, 0.1326], ["Si", 0.3764, 0.8736, 0.1326], ["Si", 0.6236, 0.1264, 0.1326], ["Si", 0.8764, 0.3736, 0.1326], ["Si", 0.6236, 0.6264, 0.1326], ["Si", 0.8764, 0.8736, 0.1326], ["Si", 0.0038, 0.9984, 0.0874], ["Si", 0.2547, 0.2456, 0.0902], ["Si", 0.9953, 0.5029, 0.089], ["Si", 0.2469, 0.7569, 0.088], ["Si", 0.5039, 0.0008, 0.0869], ["Si", 0.7511, 0.2461, 0.0864], ["Si", 0.4944, 0.5051, 0.0897], ["Si", 0.7536, 0.7489, 0.0902], ["Ge", 0.1202, 0.3677, 0.0494], ["Si", 0.3824, 0.134, 0.0429], ["Ge", 0.1127, 0.8611, 0.0387], ["Si", 0.3772, 0.6377, 0.0454], ["Ge", 0.6108, 0.372, 0.0456], ["Si", 0.88, 0.1195, 0.0414], ["Ge", 0.6156, 0.853, 0.0445], ["Si", 0.8811, 0.6349, 0.0438], ["Si", 0.0244, 0.2335, 0.0009], ["Ge", 0.2459, 0.0159, 0.9988], ["Si", 0.9708, 0.7313, 0.9808], ["Ge", 0.2491, 0.4947, 0.0068], ["Si", 0.4639, 0.2879, 0.9954], ["Ge", 0.7723, 0.9575, 0.0003], ["Si", 0.4794, 0.6952, 0.9813], ["Ge", 0.7226, 0.5238, 0.0063], ["O", 0.6115, 0.1569, 0.6318], ["O", 0.5372, 0.7806, 0.8704], ["Hf", 0.0459, 0.6714, 0.8009], ["Hf", 0.1879, 0.3834, 0.8502], ["O", 0.4379, 0.2714, 0.6747], ["O", 0.9229, 0.3525, 0.7777], ["O", 0.7722, 0.6118, 0.6269], ["O", 0.1371, 0.8066, 0.578], ["Hf", 0.3988, 0.7111, 0.6627], ["O", 0.8266, 0.8913, 0.8712], ["O", 0.1554, 0.277, 0.7908], ["O", 0.0241, 0.2835, 0.8667], ["O", 0.0879, 0.777, 0.9478], ["O", 0.1569, 0.5107, 0.797], ["O", 0.5066, 0.5815, 0.8188], ["O", 0.326, 0.0626, 0.7162], ["O", 0.804, 0.1025, 0.8215], ["O", 0.9512, 0.3605, 0.6368], ["O", 0.0698, 0.4195, 0.7102], ["O", 0.5628, 0.9273, 0.6453], ["Hf", 0.3129, 0.179, 0.7708], ["O", 0.3565, 0.5468, 0.6844], ["Hf", 0.9474, 0.5283, 0.6127], ["O", 0.6704, 0.7665, 0.7638], ["Hf", 0.0804, 0.1618, 0.9114], ["O", 0.1256, 0.0414, 0.6173], ["O", 0.0748, 0.5216, 0.8806], ["O", 0.965, 0.6137, 0.4902], ["O", 0.1477, 0.8132, 0.7848], ["O", 0.2885, 0.9841, 0.5513], ["O", 0.5833, 0.0359, 0.7189], ["O", 0.9978, 0.3016, 0.9538], ["Hf", 0.1912, 0.4152, 0.5496], ["Hf", 0.6745, 0.1215, 0.7693], ["O", 0.7671, 0.2245, 0.8929], ["O", 0.3019, 0.5239, 0.8746], ["O", 0.3493, 0.0332, 0.8616], ["O", 0.2245, 0.028, 0.7874], ["O", 0.5346, 0.4432, 0.7425], ["O", 0.8867, 0.855, 0.9696], ["O", 0.623, 0.9442, 0.8123], ["O", 0.3712, 0.8769, 0.4557], ["O", 0.7052, 0.0177, 0.9545], ["O", 0.0058, 0.669, 0.6496], ["Hf", 0.5107, 0.2992, 0.6103], ["Hf", 0.7098, 0.0124, 0.6171], ["O", 0.2573, 0.2223, 0.495], ["O", 0.0116, 0.6595, 0.7393], ["Ge", 0.1592, 0.4028, 0.754], ["O", 0.7838, 0.9085, 0.6693], ["O", 0.608, 0.4108, 0.5743], ["Ge", 0.8138, 0.6114, 0.523], ["O", 0.7859, 0.4723, 0.6985], ["O", 0.3671, 0.4061, 0.5699], ["Hf", 0.1938, 0.6486, 0.9106], ["Hf", 0.5252, 0.377, 0.8014], ["O", 0.354, 0.299, 0.8279], ["Hf", 0.6627, 0.3621, 0.915], ["O", 0.7978, 0.1825, 0.7237], ["O", 0.7132, 0.2249, 0.4915], ["Hf", 0.4482, 0.0648, 0.6658], ["O", 0.0182, 0.1781, 0.6914], ["Hf", 0.0575, 0.7732, 0.5237], ["O", 0.8799, 0.721, 0.8118], ["O", 0.5932, 0.684, 0.6802], ["O", 0.3561, 0.3845, 0.9858], ["O", 0.4391, 0.6597, 0.6029], ["Hf", 0.9024, 0.3393, 0.7138], ["Hf", 0.4161, 0.1959, 0.8842], ["O", 0.2243, 0.7531, 0.6971], ["Hf", 0.5084, 0.5479, 0.5582], ["O", 0.158, 0.5407, 0.9621], ["O", 0.5999, 0.5249, 0.9064], ["Ge", 0.2224, 0.9262, 0.5994], ["O", 0.8583, 0.8552, 0.4504], ["O", 0.9189, 0.6272, 0.9465], ["Hf", 0.7384, 0.049, 0.8935], ["Hf", 0.3111, 0.1564, 0.5533], ["O", 0.3307, 0.8986, 0.6396], ["Ge", 0.061, 0.7396, 0.6946], ["O", 0.1251, 0.1333, 0.9791], ["O", 0.562, 0.4456, 0.6547], ["O", 0.1073, 0.5346, 0.5822], ["O", 0.8624, 0.4923, 0.5557], ["O", 0.5514, 0.0598, 0.8941], ["O", 0.8049, 0.9633, 0.7494], ["Hf", 0.5298, 0.7731, 0.8051], ["O", 0.4962, 0.197, 0.5457], ["O", 0.484, 0.5473, 0.4945], ["Hf", 0.2239, 0.9026, 0.8386], ["O", 0.6114, 0.6277, 0.9842], ["O", 0.3745, 0.3799, 0.4508], ["Hf", 0.7919, 0.8747, 0.8047], ["O", 0.4941, 0.8334, 0.9639], ["O", 0.8839, 0.737, 0.554], ["O", 0.3735, 0.1511, 0.6138], ["O", 0.0879, 0.7662, 0.8635], ["O", 0.3093, 0.3538, 0.7383], ["O", 0.6664, 0.6555, 0.5528], ["Hf", 0.8517, 0.2878, 0.8314], ["Ge", 0.6171, 0.1246, 0.519], ["Hf", 0.2768, 0.8905, 0.7397], ["O", 0.1107, 0.0004, 0.8791], ["O", 0.2427, 0.2562, 0.8993], ["O", 0.8215, 0.4339, 0.8753], ["O", 0.9279, 0.0583, 0.9195], ["O", 0.6911, 0.3031, 0.7976], ["O", 0.7796, 0.429, 0.9621], ["Ge", 0.4361, 0.4157, 0.6998], ["O", 0.0305, 0.933, 0.4951], ["Ge", 0.7401, 0.7541, 0.5927], ["O", 0.3154, 0.0101, 0.9469], ["Hf", 0.4384, 0.9165, 0.9101], ["O", 0.3085, 0.7928, 0.8859], ["Hf", 0.9044, 0.0262, 0.698], ["Hf", 0.0294, 0.1905, 0.6275], ["Hf", 0.9824, 0.8849, 0.9049], ["O", 0.4433, 0.8291, 0.7158], ["O", 0.1104, 0.437, 0.4933], ["O", 0.5182, 0.2614, 0.9466], ["O", 0.7016, 0.0361, 0.5538], ["Hf", 0.4672, 0.6097, 0.8827], ["O", 0.5446, 0.0296, 0.4822], ["O", 0.3689, 0.8408, 0.7956], ["O", 0.4969, 0.1942, 0.7776], ["Hf", 0.6372, 0.8624, 0.7071], ["O", 0.876, 0.0912, 0.6316], ["O", 0.5464, 0.3161, 0.866], ["O", 0.7317, 0.653, 0.4755], ["Ge", 0.6778, 0.5499, 0.6685], ["O", 0.1985, 0.726, 0.4861], ["O", 0.3861, 0.6373, 0.9442], ["O", 0.036, 0.9, 0.7028], ["O", 0.8783, 0.3895, 0.4656], ["Hf", 0.9408, 0.4628, 0.922], ["O", 0.1505, 0.2568, 0.5764]]}, "structure_after_r2scan": {"lattice_angstrom": [[10.99, 0.0, 0.0], [0.0, 10.99, 0.0], [0.0, 0.0, 31.088]], "sites_fractional": [["Si", 0.9729, 0.9471, 0.4485], ["Si", 0.2922, 0.2672, 0.4463], ["Si", 0.9563, 0.5104, 0.4528], ["Si", 0.2691, 0.7673, 0.4436], ["Si", 0.4744, 0.9688, 0.4411], ["Si", 0.7672, 0.2847, 0.4466], ["Si", 0.4775, 0.4951, 0.4428], ["Si", 0.7683, 0.7464, 0.4337], ["Ge", 0.1435, 0.3582, 0.4023], ["Si", 0.3805, 0.1206, 0.3993], ["Ge", 0.1223, 0.8697, 0.3999], ["Si", 0.3739, 0.6298, 0.3984], ["Ge", 0.6232, 0.3808, 0.401], ["Si", 0.8789, 0.1255, 0.4096], ["Ge", 0.6186, 0.8636, 0.3978], ["Si", 0.8867, 0.6166, 0.3916], ["Si", 0.995, 0.2455, 0.3583], ["Ge", 0.2473, 0.0019, 0.3544], ["Si", 0.005, 0.7499, 0.3516], ["Ge", 0.2479, 0.5028, 0.3549], ["Si", 0.5017, 0.2502, 0.3548], ["Ge", 0.752, 0.0038, 0.3573], ["Si", 0.496, 0.7459, 0.3519], ["Ge", 0.7479, 0.4977, 0.3519], ["Si", 0.1236, 0.1264, 0.3093], ["Si", 0.3764, 0.3736, 0.3093], ["Si", 0.1236, 0.6264, 0.3093], ["Si", 0.3764, 0.8736, 0.3093], ["Si", 0.6236, 0.1264, 0.3093], ["Si", 0.8764, 0.3736, 0.3093], ["Si", 0.6236, 0.6264, 0.3093], ["Si", 0.8764, 0.8736, 0.3093], ["Si", 0.9986, 0.0014, 0.2661], ["Si", 0.2514, 0.2486, 0.2661], ["Si", 0.9986, 0.5014, 0.2661], ["Si", 0.2514, 0.7486, 0.2661], ["Si", 0.4986, 0.0014, 0.2661], ["Si", 0.7514, 0.2486, 0.2661], ["Si", 0.4986, 0.5014, 0.2661], ["Si", 0.7514, 0.7486, 0.2661], ["Ge", 0.1236, 0.3736, 0.2219], ["Si", 0.3764, 0.1264, 0.2219], ["Ge", 0.1236, 0.8736, 0.2219], ["Si", 0.3764, 0.6264, 0.2219], ["Ge", 0.6236, 0.3736, 0.2219], ["Si", 0.8764, 0.1264, 0.2219], ["Ge", 0.6236, 0.8736, 0.2219], ["Si", 0.8764, 0.6264, 0.2219], ["Si", 0.9986, 0.2486, 0.1768], ["Ge", 0.2514, 0.0014, 0.1768], ["Si", 0.9986, 0.7486, 0.1768], ["Ge", 0.2514, 0.5014, 0.1768], ["Si", 0.4986, 0.2486, 0.1768], ["Ge", 0.7514, 0.0014, 0.1768], ["Si", 0.4986, 0.7486, 0.1768], ["Ge", 0.7514, 0.5014, 0.1768], ["Si", 0.1236, 0.1264, 0.1326], ["Si", 0.3764, 0.3736, 0.1326], ["Si", 0.1236, 0.6264, 0.1326], ["Si", 0.3764, 0.8736, 0.1326], ["Si", 0.6236, 0.1264, 0.1326], ["Si", 0.8764, 0.3736, 0.1326], ["Si", 0.6236, 0.6264, 0.1326], ["Si", 0.8764, 0.8736, 0.1326], ["Si", 0.0022, 0.9984, 0.0867], ["Si", 0.2543, 0.246, 0.0904], ["Si", 0.9934, 0.5029, 0.0892], ["Si", 0.2472, 0.755, 0.0883], ["Si", 0.5069, 0.9994, 0.0872], ["Si", 0.7505, 0.2456, 0.0867], ["Si", 0.4949, 0.5029, 0.0902], ["Si", 0.7524, 0.7511, 0.0907], ["Ge", 0.1151, 0.3643, 0.0497], ["Si", 0.3845, 0.1336, 0.0437], ["Ge", 0.1152, 0.86, 0.0382], ["Si", 0.3717, 0.6293, 0.0464], ["Ge", 0.6112, 0.3709, 0.0456], ["Si", 0.8731, 0.1165, 0.0403], ["Ge", 0.6094, 0.8448, 0.0441], ["Si", 0.8773, 0.6347, 0.0441], ["Si", 0.0206, 0.2289, 0.0019], ["Ge", 0.2448, 0.0185, 0.0012], ["Si", 0.9807, 0.737, 0.9845], ["Ge", 0.2458, 0.487, 0.0072], ["Si", 0.4647, 0.2871, 0.9967], ["Ge", 0.7689, 0.949, 0.0001], ["Si", 0.4741, 0.692, 0.9851], ["Ge", 0.7188, 0.5251, 0.0069], ["O", 0.6207, 0.1736, 0.6308], ["O", 0.5329, 0.7735, 0.8786], ["Hf", 0.0519, 0.6899, 0.7967], ["Hf", 0.1897, 0.3831, 0.8507], ["O", 0.4433, 0.2927, 0.6771], ["O", 0.925, 0.3577, 0.775], ["O", 0.7794, 0.6303, 0.6258], ["O", 0.1428, 0.8262, 0.5779], ["Hf", 0.4058, 0.732, 0.6608], ["O", 0.8461, 0.8963, 0.867], ["O", 0.1606, 0.2878, 0.787], ["O", 0.0305, 0.2696, 0.8628], ["O", 0.0947, 0.7755, 0.9473], ["O", 0.1528, 0.5224, 0.7976], ["O", 0.5163, 0.5863, 0.8222], ["O", 0.3244, 0.0778, 0.7145], ["O", 0.8128, 0.109, 0.8093], ["O", 0.9529, 0.3872, 0.632], ["O", 0.0839, 0.4308, 0.7084], ["O", 0.5645, 0.9449, 0.642], ["Hf", 0.32, 0.1944, 0.7691], ["O", 0.3742, 0.5687, 0.6847], ["Hf", 0.9472, 0.5501, 0.6037], ["O", 0.6625, 0.8017, 0.7647], ["Hf", 0.0825, 0.1591, 0.9119], ["O", 0.1477, 0.0869, 0.6014], ["O", 0.078, 0.5117, 0.8829], ["O", 0.9491, 0.6199, 0.4892], ["O", 0.1571, 0.8309, 0.7831], ["O", 0.3071, 0.006, 0.5474], ["O", 0.5819, 0.0605, 0.715], ["O", 0.9975, 0.2981, 0.9542], ["Hf", 0.1711, 0.4345, 0.5275], ["Hf", 0.6865, 0.1571, 0.7593], ["O", 0.7589, 0.2088, 0.8855], ["O", 0.3057, 0.5227, 0.8738], ["O", 0.3507, 0.0334, 0.864], ["O", 0.2493, 0.0383, 0.7891], ["O", 0.5486, 0.4615, 0.7452], ["O", 0.8943, 0.8575, 0.9705], ["O", 0.6416, 0.9333, 0.8315], ["O", 0.3697, 0.8723, 0.4572], ["O", 0.7023, 0.9889, 0.9506], ["O", 0.0269, 0.6732, 0.6436], ["Hf", 0.5201, 0.3121, 0.6155], ["Hf", 0.7103, 0.025, 0.6125], ["O", 0.2403, 0.2498, 0.4958], ["O", 0.031, 0.673, 0.734], ["Ge", 0.1683, 0.4206, 0.7538], ["O", 0.7854, 0.927, 0.6639], ["O", 0.5694, 0.4378, 0.5744], ["Ge", 0.7982, 0.6194, 0.522], ["O", 0.7999, 0.5016, 0.7002], ["O", 0.3285, 0.4689, 0.5478], ["Hf", 0.1953, 0.6458, 0.9108], ["Hf", 0.5288, 0.3861, 0.8034], ["O", 0.3564, 0.2983, 0.8278], ["Hf", 0.674, 0.353, 0.9149], ["O", 0.8002, 0.2107, 0.7134], ["O", 0.6967, 0.2398, 0.4902], ["Hf", 0.444, 0.0751, 0.6644], ["O", 0.0231, 0.1948, 0.6836], ["Hf", 0.0657, 0.7554, 0.5266], ["O", 0.8879, 0.7496, 0.8012], ["O", 0.6024, 0.7052, 0.6791], ["O", 0.3548, 0.38, 0.9853], ["O", 0.4317, 0.6857, 0.6008], ["Hf", 0.9129, 0.3638, 0.7115], ["Hf", 0.4179, 0.1975, 0.8865], ["O", 0.2335, 0.7782, 0.6943], ["Hf", 0.4849, 0.5742, 0.5521], ["O", 0.1549, 0.5336, 0.9616], ["O", 0.6125, 0.5154, 0.9056], ["Ge", 0.2308, 0.948, 0.5933], ["O", 0.8512, 0.8612, 0.4497], ["O", 0.9261, 0.6307, 0.9496], ["Hf", 0.7291, 0.0325, 0.891], ["Hf", 0.2943, 0.1793, 0.5565], ["O", 0.3309, 0.9302, 0.6365], ["Ge", 0.0721, 0.7537, 0.6886], ["O", 0.122, 0.1307, 0.9806], ["O", 0.5806, 0.4575, 0.6581], ["O", 0.0842, 0.5688, 0.5582], ["O", 0.8407, 0.4939, 0.5529], ["O", 0.5453, 0.0623, 0.898], ["O", 0.7929, 0.986, 0.7413], ["Hf", 0.5423, 0.7747, 0.813], ["O", 0.4816, 0.2169, 0.5447], ["O", 0.5027, 0.5619, 0.4879], ["Hf", 0.2317, 0.9071, 0.8403], ["O", 0.6064, 0.6232, 0.9819], ["O", 0.3834, 0.3819, 0.453], ["Hf", 0.7977, 0.9024, 0.8011], ["O", 0.4735, 0.8318, 0.9682], ["O", 0.8832, 0.7324, 0.5568], ["O", 0.3742, 0.1855, 0.6149], ["O", 0.0894, 0.762, 0.8613], ["O", 0.3231, 0.3819, 0.7414], ["O", 0.6582, 0.6724, 0.5518], ["Hf", 0.8603, 0.2868, 0.8309], ["Ge", 0.5983, 0.1403, 0.5171], ["Hf", 0.2922, 0.9047, 0.7416], ["O", 0.1143, 0.9992, 0.8792], ["O", 0.2433, 0.2595, 0.8995], ["O", 0.8338, 0.4204, 0.8788], ["O", 0.9298, 0.0585, 0.9196], ["O", 0.6974, 0.3177, 0.7979], ["O", 0.7814, 0.4276, 0.9633], ["Ge", 0.4491, 0.4371, 0.7028], ["O", 0.0303, 0.9137, 0.496], ["Ge", 0.7387, 0.7678, 0.5903], ["O", 0.3085, 0.0149, 0.948], ["Hf", 0.4338, 0.9167, 0.9144], ["O", 0.3047, 0.7976, 0.8876], ["Hf", 0.907, 0.0434, 0.6908], ["Hf", 0.026, 0.2186, 0.6207], ["Hf", 0.9869, 0.886, 0.9059], ["O", 0.4494, 0.86, 0.7101], ["O", 0.0922, 0.4491, 0.4608], ["O", 0.5236, 0.2624, 0.9481], ["O", 0.6892, 0.0537, 0.5508], ["Hf", 0.4736, 0.6, 0.8874], ["O", 0.5344, 0.035, 0.4823], ["O", 0.386, 0.8414, 0.7959], ["O", 0.5044, 0.2135, 0.7736], ["Hf", 0.6423, 0.8866, 0.7052], ["O", 0.8826, 0.1051, 0.6241], ["O", 0.5464, 0.3179, 0.8667], ["O", 0.7228, 0.6634, 0.474], ["Ge", 0.6889, 0.5709, 0.6691], ["O", 0.2038, 0.7111, 0.4869], ["O", 0.3841, 0.632, 0.9453], ["O", 0.0288, 0.9111, 0.694], ["O", 0.8589, 0.3986, 0.4609], ["Hf", 0.9479, 0.4664, 0.9275], ["O", 0.1379, 0.3034, 0.5703]]}, "definitions": "The barrier for holes is the channel's valence edge less the insulator's, and that for electrons is the insulator's conduction edge less the channel's. By our own rule, the glass's valence edge passes over one filled level for every 20 anions, which in oxides usually puts it 0.2 to 0.7 eV under the highest, and with nitrogen can put it further. Its conduction edge passes over up to as many empty levels that are spread over fewer than ten atoms.", "run_times": ["r²SCAN and HSE06 on the channel's crystal in our DFT code (8 atoms): 120 s on 16 vCPUs (Intel Xeon).", "melt, quench and vibrations of the glass with PET-MAD, 6 runs (105 atoms): 1,122 to 1,193 s each on 4 vCPUs (Intel Xeon).", "r²SCAN relaxation of the glass in our DFT code, 6 runs (105 atoms): 299 to 1,637 s each on 16 vCPUs (Intel Xeon).", "levels of the glass in our DFT code, once with HSE06 and twice with dielectric-dependent PBE0, 6 runs (105 atoms): 559 to 3,301 s each on 16 vCPUs (Intel Xeon).", "melt and quench of the insulator on the channel with PET-MAD, 10 runs (224 atoms): 537 to 1,112 s each on 16 vCPUs (AMD EPYC, Intel Xeon).", "r²SCAN relaxation of the stack in our DFT code, 10 runs (224 atoms): 245 to 516 s each on 16 vCPUs (AMD EPYC, Intel Xeon)."]}